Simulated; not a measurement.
{"formula": "Na5SrNbP4", "space_group": "Cc", "property": "electric field gradients and quadrupole couplings", "method": {"name": "r²SCAN", "program": "dft", "known_error": "In our tests on 74 crystals, 83 quadrupole couplings of various elements lay typically 10% from the measured ones, and within 25% four times in five, though small ones can be far off."}, "notes": ["The gradients are for atoms at rest. Vzz is the tensor's principal value of largest size. A coupling is the size of eQVzz/h, for the isotope's tabulated quadrupole moment Q (Stone, IAEA, INDC(NDS)-0833, 2021). A site's number counts its element's sites in the structure's order.", "The remaining notes are on the crystal's structure and ground state.", "The gap in r²SCAN is typically 20 to 30% too narrow, by our tests."], "caution": "Some of these results are doubtful; see the notes after them.", "values": {"sites": {"Na1": {"Vzz_1e21_V_per_m2": -0.61, "asymmetry": 0.17, "Vzz_axis": "at 80° to its shortest bond (to P)", "isotope": "23Na", "quadrupole_coupling_size_MHz": 1.54, "highest_NQR_line_MHz": 0.774}, "Na2": {"Vzz_1e21_V_per_m2": 0.84, "asymmetry": 0.59, "Vzz_axis": "at 86° to its shortest bond (to P)", "isotope": "23Na", "quadrupole_coupling_size_MHz": 2.11, "highest_NQR_line_MHz": 1.12}, "Na3": {"Vzz_1e21_V_per_m2": 0.66, "asymmetry": 1.0, "isotope": "23Na", "quadrupole_coupling_size_MHz": 1.67, "highest_NQR_line_MHz": 0.962}, "Na4": {"Vzz_1e21_V_per_m2": 0.82, "asymmetry": 0.29, "Vzz_axis": "at 76° to its shortest bond (to P)", "isotope": "23Na", "quadrupole_coupling_size_MHz": 2.06, "highest_NQR_line_MHz": 1.05}, "Na5": {"Vzz_1e21_V_per_m2": -0.52, "asymmetry": 0.08, "Vzz_axis": "at 78° to its shortest bond (to P)", "isotope": "23Na", "quadrupole_coupling_size_MHz": 1.31, "highest_NQR_line_MHz": 0.657}, "Sr": {"Vzz_1e21_V_per_m2": -4.99, "asymmetry": 0.05, "isotope": "87Sr", "quadrupole_coupling_size_MHz": 36.8, "highest_NQR_line_MHz": 6.13}, "Nb": {"Vzz_1e21_V_per_m2": -1.68, "asymmetry": 0.49, "isotope": "93Nb", "quadrupole_coupling_size_MHz": 13.0, "highest_NQR_line_MHz": 2.13}, "P1": {"Vzz_1e21_V_per_m2": -3.38, "asymmetry": 0.42}, "P2": {"Vzz_1e21_V_per_m2": 1.65, "asymmetry": 0.95}, "P3": {"Vzz_1e21_V_per_m2": -2.6, "asymmetry": 0.38}, "P4": {"Vzz_1e21_V_per_m2": -2.46, "asymmetry": 0.59}}}, "structure": {"cell": {"a": 9.303, "b": 16.09, "c": 7.354, "beta": 90.26}, "sites": [["Na", "4a", 0, 0.0328, 0], ["Na", "4a", 0.0121, 0.361, 0.3366], ["Na", "4a", 0.2282, 0.4312, 0.8163], ["Na", "4a", 0.288, 0.0708, 0.3445], ["Na", "4a", 0.3035, 0.2681, 0.5011], ["Sr", "4a", 0.2091, 0.2354, 0.0066], ["Nb", "4a", 0.0093, 0.1646, 0.6123], ["P", "4a", 0.004, 0.1686, 0.2873], ["P", "4a", 0.0045, 0.3071, 0.7177], ["P", "4a", 0.2187, 0.0962, 0.7229], ["P", "4a", 0.2937, 0.4031, 0.2088]], "relaxed_in": "r²SCAN", "starting_structure": "a calculated one from the Materials Project"}, "ground_state": {"method": "r²SCAN", "program": "dft", "energy_above_hull_meV_per_atom": 0, "magnetic_order": "none"}, "notes_on_the_results": {"notes": ["Where the asymmetry is near 1, Vzz's sign and axis say little."]}, "run_times": {"this_property": ["r²SCAN single point with electric field gradients (22 atoms, 80 k-points): 9 s on 16 vCPUs (AMD EPYC)."]}}